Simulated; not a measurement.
{"formula": "Ca2CrRhO6", "space_group": "P2_1/c", "property": "electric field gradients and quadrupole couplings", "method": {"name": "r²SCAN+U (U = 1 eV on Cr)", "program": "dft", "known_error": "In our tests on 74 crystals, none a known magnet or with a U, 83 quadrupole couplings lay typically 10% from the measured ones, but small ones can be far off, and in four salts with nearly degenerate d orbitals Fe's Mössbauer splittings were mostly 1.6 to 3 times too large."}, "notes": ["The gradients are for atoms at rest. Vzz is the tensor's principal value of largest size. A coupling is the size of eQVzz/h, for the isotope's tabulated quadrupole moment Q (Stone, IAEA, INDC(NDS)-0833, 2021). A site's number counts its element's sites in the structure's order.", "The gradients are those of the magnetic state, whose order, uneven filling of the orbitals or slight distortion can give a site a gradient or an asymmetry that the structure's symmetry forbids. Where it makes a site's atoms differ, the largest is given. An NQR line leaves out the hyperfine field of that order, which would split it.", "The remaining notes are on the crystal's structure and ground state.", "r²SCAN+U can choose the wrong magnetic order, or give one to a crystal that really has none."], "caution": "Some of these results are doubtful; see the notes after them.", "values": {"sites": {"Ca": {"Vzz_1e21_V_per_m2": -2.16, "asymmetry": 0.5, "isotope": "43Ca", "quadrupole_coupling_size_MHz": 2.14, "highest_NQR_line_MHz": 0.446}, "Cr": {"Vzz_1e21_V_per_m2": 3.21, "asymmetry": 0.54, "isotope": "53Cr", "quadrupole_coupling_size_MHz": 11.6, "highest_NQR_line_MHz": 6.09}, "Rh": {"Vzz_1e21_V_per_m2": 9.09, "asymmetry": 0.24}, "O1": {"Vzz_1e21_V_per_m2": 9.46, "asymmetry": 0.24, "Vzz_axis": "towards a neighbouring Rh", "isotope": "17O", "quadrupole_coupling_size_MHz": 5.86, "highest_NQR_line_MHz": 1.74}, "O2": {"Vzz_1e21_V_per_m2": 9.68, "asymmetry": 0.39, "Vzz_axis": "towards a neighbouring Rh", "isotope": "17O", "quadrupole_coupling_size_MHz": 5.99, "highest_NQR_line_MHz": 1.75}, "O3": {"Vzz_1e21_V_per_m2": 9.43, "asymmetry": 0.52, "Vzz_axis": "towards a neighbouring Rh", "isotope": "17O", "quadrupole_coupling_size_MHz": 5.84, "highest_NQR_line_MHz": 1.67}}}, "structure": {"cell": {"a": 5.302, "b": 5.453, "c": 9.228, "beta": 125.1}, "sites": [["Ca", "4e", 0.2612, 0.0531, 0.7492], ["Cr", "2a", 0, 0, 0], ["Rh", "2d", 0.5, 0, 0.5], ["O", "4e", 0.1607, 0.0234, 0.2472], ["O", "4e", 0.2426, 0.7055, 0.0446], ["O", "4e", 0.3411, 0.2003, 0.0449]], "relaxed_in": "r²SCAN+U (U = 1 eV on Cr)", "starting_structure": "a calculated one from the Alexandria database"}, "ground_state": {"method": "r²SCAN+U", "program": "dft", "energy_above_hull_meV_per_atom": 43, "magnetic_order": "ferrimagnetic"}, "notes_on_the_results": {"notes": ["By Löwdin's projections, O1's p orbital along the axis of Vzz holds 1.51 electrons, and the two across it 1.72 each on average; O2's p orbital along the axis of Vzz holds 1.50 electrons, and the two across it 1.72 each on average; O3's p orbital along the axis of Vzz holds 1.51 electrons, and the two across it 1.72 each on average. These counts move charge from anions to cations, so they compare only between sites with like neighbours, and to about 0.03 electron. In our tests such counts followed large changes of a gradient, but not always those of about 10%.", "At Ca, Cr and Rh, a coarser mesh of k-points may change the gradient by up to a quarter, or by 0.04 × 10²¹ V/m² where it is small.", "The remaining notes are on the crystal's structure and ground state.", "The electrons with a U may settle in several states, and this is the lowest that a search found in this cell.", "The crystal comes out as a metal with its U, which suits insulators: a U favours moments, and an order of charges or orbitals that would open a gap can be missed.", "The ground state leaves out spin–orbit coupling, which is strong on Rh, and can change or remove the moments, and with them the order and any gap."]}, "run_times": {"this_property": ["r²SCAN+U single point with electric field gradients, 2 runs (20 atoms, spin-polarised): 77 s (420 k-points) and 1.9 min (840 k-points) on 16 vCPUs.", "r²SCAN+U single point (20 atoms, 420 k-points, spin-polarised): 60 s on 16 vCPUs (AMD EPYC).", "Together these used 67 vCPU-minutes."]}}